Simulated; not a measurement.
{"formula": "BaCa3Al8", "space_group": "R3m", "property": "relaxed structure and formation energy", "method": {"name": "r²SCAN", "program": "dft", "known_error": "On alloys and other crystals with few anions or none in our tests, it missed measured formation enthalpies by 0.05 eV per atom and volumes by 1.5% on average. Its competing phases and elements may have used any of our builds. Put on one zero, their energies agreed within 0.13 meV per atom in nine of ten, but about one magnetic run in fifty ended in another state."}, "notes": ["A learned potential took the relaxation's first steps, and DFT finished it. No distortion of lower symmetry was looked for, except any that an order of spins or orbitals brings, so the crystal may be unstable against one.", "The hull is built from a list of measured and predicted phases of these elements, in the same method. Most of those were relaxed by a learned potential and then loosely by DFT, which in a few left the potential's cell as it was.", "The states at the Fermi level are averaged over about 0.1 eV.", "A label such as Ca1 counts that element's sites, in the structure's order.", "The formation energy is relative to bcc Ba, fcc Ca and fcc Al.", "Our list of phases has no other structure of this formula, so none was compared."], "values": {"formation_energy_eV_per_atom": -0.301, "energy_above_hull_meV_per_atom": 45, "cohesive_energy_eV_per_atom": 3.39, "band_gap_eV": 0.0, "states_at_fermi_level_per_eV_per_atom": 0.48, "unenhanced_sommerfeld_coefficient_mJ_per_K2_per_mol_of_atoms": 1.13, "density_g_per_cm3": 2.93, "volume_Å3_per_atom": 22.37, "magnetic_order": "none", "dimensions_of_bonding": 3, "is_polar": true, "nearest_neighbours_Å": {"Al–Al": 2.81, "Ca–Al": 3.29, "Ba–Al": 3.37}, "neighbours": {"Ba": "12 Al (3 at 3.37, 6 at 3.41 and 3 at 3.43 Å) and 4 Ca (3 at 3.53 and 1 at 3.55 Å)", "Ca1": "12 Al (3 at 3.29, 6 at 3.34 and 3 at 3.36 Å), 3 Ca at 3.52 Å and 1 Ba at 3.55 Å", "Ca2": "12 Al (3 at 3.31, 6 at 3.33 and 3 at 3.37 Å) and 4 Ca (1 at 3.49 and 3 at 3.52 Å)", "Ca3": "12 Al (3 at 3.37, 6 at 3.39 and 3 at 3.47 Å), 1 Ca at 3.49 Å and 3 Ba at 3.53 Å", "Al1": "6 Al (3 at 2.93 and 3 at 2.94 Å), 3 Ba at 3.37 Å and 3 Ca at 3.37 Å [icosahedron]", "Al2": "6 Al (3 at 2.81 and 3 at 2.83 Å) and 6 Ca (3 at 3.36 and 3 at 3.37 Å) [icosahedron]", "Al3": "6 Al at 2.81 to 2.94 Å, 4 Ca (1 at 3.31, 2 at 3.34 and 1 at 3.47 Å) and 2 Ba at 3.41 Å [icosahedron]", "Al4": "6 Al at 2.83 to 2.93 Å, 5 Ca (1 at 3.29, 2 at 3.33 and 2 at 3.39 Å) and 1 Ba at 3.43 Å [icosahedron]"}, "lowest_mixture_of_other_formulas": [{"formula": "CaAl2", "space_group": "Fd-3m", "share_of_atoms": 0.75, "formation_energy_eV_per_atom": -0.363, "structure_is_from": "the Materials Project"}, {"formula": "Ba21Al40", "space_group": "P31m", "share_of_atoms": 0.231, "formation_energy_eV_per_atom": -0.298, "structure_is_from": "the Materials Project"}, {"formula": "BaAl4", "space_group": "I4/mmm", "share_of_atoms": 0.019, "formation_energy_eV_per_atom": -0.28, "structure_is_from": "the Materials Project"}], "energy_above_that_mixture_meV_per_atom": 45}, "structure": {"cell": {"a": 5.743, "c": 28.19}, "sites": [["Ba", "3a", 0, 0, 0], ["Ca", "3a", 0, 0, 0.1258], ["Ca", "3a", 0, 0, 0.5005], ["Ca", "3a", 0, 0, 0.6242], ["Al", "3a", 0, 0, 0.3127], ["Al", "3a", 0, 0, 0.8125], ["Al", "9b", 0.1658, 0.8342, 0.3988], ["Al", "9b", 0.1673, 0.8327, 0.8936]], "relaxed_in": "r²SCAN", "before_relaxation": {"source": "a calculated one from the Alexandria database", "space_group": "R3m", "cell": {"a": 5.756, "c": 28.401}, "sites": [["Ba", "3a", 0, 0, 0], ["Ca", "3a", 0, 0, 0.1259], ["Ca", "3a", 0, 0, 0.5003], ["Ca", "3a", 0, 0, 0.6248], ["Al", "3a", 0, 0, 0.3131], ["Al", "3a", 0, 0, 0.8124], ["Al", "9b", 0.1658, 0.8342, 0.3989], ["Al", "9b", 0.1675, 0.8325, 0.8937]]}}, "notes_on_the_results": {"notes": ["The relaxed crystal is itself among the listed phases, one from Alexandria.", "No moments survive from a start with parallel spins."]}, "run_times": {"relaxation_and_ground_state": ["The learned potential PET-MAD, first guess at the structure, which DFT may not use (12 atoms): 16 s on 4 vCPUs (AMD EPYC).", "r²SCAN single point, 4 runs (12 atoms): from 5 s (108 k-points, light settings) to 21 s (392 k-points) on 4 vCPUs (AMD EPYC), summing to 55 s.", "r²SCAN relaxation (12 atoms, 196 k-points, 4 steps): 9 s on 16 vCPUs (AMD EPYC).", "r²SCAN single point with band energies (12 atoms, 196 k-points, bands at 98 k-points): 14 s on 16 vCPUs (AMD EPYC).", "Together these used 11 vCPU-minutes."]}}